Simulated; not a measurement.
{"formula": "MgNi3B2", "space_group": "P6_422", "property": "optical response and colour of a metal", "method": {"name": "r²SCAN", "program": "dft", "known_error": "In our tests on 21 metals, its reflectance near 633 nm missed the measured one by 4 percentage points in the median, but by 19 to 28 in copper, TiN and AuAl₂, and in an earlier test by 38 in VN."}, "notes": ["The spectrum is that of independent particles, without local fields or spin–orbit coupling. The free electrons' damping isn't calculated, but taken as 0.1 eV. The transitions between bands are smeared by 0.1 eV, and their lifetimes, which would smooth peaks and dips, are left out.", "A reflectance is a flat surface's at normal incidence, and the colour is that of its mirror reflection in daylight. They and ε are means over polarisations. The film is free-standing and has that mean ε, and the sunlight is AM1.5G. The sphere is far smaller than the wavelength, and a value for a range is a mean over photon energy.", "The lowest plasmon is taken as the first energy at which ε₁ rises through zero with an ε₂ under 2, or under 5 if that zero is sharp. The strongest peak of energy loss can lie far higher. Over 8 eV ε₁ often grazes zero, so the plasmon can be many eV wide, and another zero could have counted. Its energy hasn't been tested against measurement."], "values": {"unscreened_plasma_energy_of_free_electrons_eV": 1.87, "least_unscreened_plasma_energy_over_polarisations_eV": 1.65, "polarisation_of_plasmon_and_onset": "along c", "lowest_plasmon_eV": 20.32, "interband_onset_eV": null, "reflectance_percent": {"450 nm": 43, "550 nm": 51, "633 nm": 58, "650 nm": 58}, "permittivity_at_633_nm": {"ε1": -5.9, "ε2": 22}, "interband_ε2": {"0.5 eV": 111, "0.75 eV": 50, "1 eV": 30, "1.25 eV": 27, "1.5 eV": 23, "2 eV": 20, "3 eV": 11, "5 eV": 8.3}, "plasmonic_quality_−ε1/ε2_at_633_nm": 0.27, "colour_CIELAB": {"L*": 77, "a*": 4, "b*": 9, "C*": 9}, "sunlight_absorbed_by_an_opaque_piece_percent": 44, "daylight_through_a_10_nm_film_percent": 30, "width_of_hyperbolic_range_eV": 0.0, "absorption_of_a_small_sphere_in_water_um2_per_um3": {"400 to 700 nm": 18, "700 to 1350 nm": 5.6}, "mean_interband_ε2_from_800_to_2500_nm": 42}, "structure": {"cell": {"a": 4.843, "c": 8.693}, "sites": [["Mg", "3a", 0, 0, 0], ["Ni", "3d", 0.5, 0, 0.5], ["Ni", "6f", 0.5, 0, 0.2076], ["B", "6i", 0.3868, 0.7736, 0]], "relaxed_in": "r²SCAN", "starting_structure": "a calculated one from the Materials Project"}, "ground_state": {"method": "r²SCAN", "program": "dft", "energy_above_hull_meV_per_atom": 0, "magnetic_order": "none"}, "notes_on_the_results": {"notes": ["The free electrons' plasma energy is 1.87 eV (1.6 across c and 2.2 along c). The plasmon is given for light polarised along c, where the crystal conducts best. That polarisation's ε₁ first rises through zero at 0.26 eV, but with an ε₂ of 103 that is too damped to count as a plasmon. The lowest zero that is sharp, or has little loss, is the plasmon at 20.32 eV.", "For light polarised along c, the ε₂ of the transitions between bands is already over 1 at 0.3 eV, the lowest energy that is looked at, so no onset is given. A clear window, in which it stays under 1 just above the plasmon, is looked for only where the plasmon lies under 5 eV.", "At 633 nm, by axis, ε is −2.5 + 15i across c and −13 + 36i along c. Depending on the polarisation, it reflects 52% across c and 69% along c, a contrast of 17 points.", "The absorption of a small sphere of it in water has no strong, clear peak between 0.5 and 5 eV, but rises to 56 μm² per μm³ by 5 eV. The sphere's plasmon needs ε₁ near −3.5 and a small ε₂.", "From 0.49 eV to 1.77 eV, ε₁ is negative for one polarisation and positive for another, and that is the widest of several such stretches. But to count as hyperbolic it has to be larger in size than ε₂ in both, and no such range is 0.05 eV wide. Within that stretch it comes nearest at 1.03 eV, where ε is −11 + 28i across c and 13 + 32i along c."]}, "run_times": {"this_property": ["r²SCAN single point with independent-particle optics (18 atoms, 405 k-points, 106 empty bands): 89 min on 4 vCPUs (AMD EPYC)."]}}